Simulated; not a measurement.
{"formula": "V5W3O20", "space_group": "P1", "property": "dielectric response", "method": {"name": "r²SCAN+U (U = 1 eV on V and 3 eV on W) finite displacements for the vibrations and the Born charges, by forces and Berry phases, and HSE06 perturbation theory for the electronic permittivity, at 0 K, in its magnetic order", "program": "dft", "known_error": "In our tests of this method on magnetic insulators in which HSE06 gave a value, most of them with a U, the electronic permittivity was typically 5% from the measured one (12 crystals, whose mean errors reached 10%), and the static one typically 7% (15, many measured at room temperature, whose mean errors reached 21%)."}, "notes": ["Perturbation theory here doesn't take r²SCAN with spin, so the electronic permittivity is HSE06's, on the same structure.", "The indices and the reflectance, at normal incidence, hold well below the gap and above the vibrations, and the polarisability is by Clausius and Mossotti's relation. A single permittivity is a mean over directions, and the single index and the reflectance follow from the mean electronic permittivity. The principal indices are listed lowest first, and the birefringence is their spread.", "Tensors have x along a and y in the plane of a and b, and a Born tensor is that of the atom at its site's listed position, with a row for each direction of the field. An element's sites are numbered in the structure's order.", "The listed frequencies are harmonic, at Γ and transverse, with each degenerate set given once. Stability away from Γ wasn't calculated.", "The static permittivity is for a cell that keeps its shape, so it leaves out any part from a piezoelectric strain.", "The values leave out spin–orbit coupling.", "The remaining notes are on the crystal's structure and ground state.", "r²SCAN+U can choose the wrong magnetic order, or give one to a crystal that really has none.", "A U can give moments to a compound with one d electron that really has none, as it does the metal SrVO₃, and VO₂, whose ions really pair."], "caution": "Some of these results are doubtful; see the notes after them.", "structure": {"cell": {"a": 3.942, "b": 7.429, "c": 12.673, "alpha": 73.14, "beta": 89.31, "gamma": 89.91}, "sites": [["V", "1a", 0, 0, 0], ["V", "1a", 0.0118, 0.5112, 0.9829], ["V", "1a", 0.0206, 0.0081, 0.4862], ["V", "1a", 0.8245, 0.3417, 0.8028], ["V", "1a", 0.8318, 0.8564, 0.2914], ["W", "1a", 0.8414, 0.8564, 0.7863], ["W", "1a", 0.8494, 0.3599, 0.2839], ["W", "1a", 0.9937, 0.5047, 0.5007], ["O", "1a", 0.3986, 0.8546, 0.7892], ["O", "1a", 0.4048, 0.3576, 0.2916], ["O", "1a", 0.4067, 0.0088, 0.9874], ["O", "1a", 0.4238, 0.3529, 0.7936], ["O", "1a", 0.4251, 0.857, 0.29], ["O", "1a", 0.4179, 0.507, 0.9887], ["O", "1a", 0.4264, 0.0067, 0.4909], ["O", "1a", 0.438, 0.5054, 0.4963], ["O", "1a", 0.9097, 0.0988, 0.8083], ["O", "1a", 0.9094, 0.2671, 0.9533], ["O", "1a", 0.915, 0.5886, 0.8207], ["O", "1a", 0.9122, 0.4328, 0.1404], ["O", "1a", 0.9168, 0.7842, 0.9524], ["O", "1a", 0.9157, 0.9225, 0.6413], ["O", "1a", 0.9227, 0.7666, 0.4573], ["O", "1a", 0.9228, 0.2787, 0.4628], ["O", "1a", 0.9239, 0.5837, 0.3253], ["O", "1a", 0.9273, 0.4377, 0.6468], ["O", "1a", 0.9268, 0.9329, 0.1365], ["O", "1a", 0.926, 0.0974, 0.3239]], "relaxed_in": "r²SCAN+U (U = 1 eV on V and 3 eV on W)", "starting_structure": "a calculated one from the Alexandria database"}, "values": {"static_permittivity": 15.1, "electronic_permittivity": 4.59, "ionic_permittivity": 10.5, "refractive_index": 2.14, "principal_refractive_indices": [2.066, 2.139, 2.217], "birefringence": 0.151, "reflectance_below_the_gap": 0.132, "electronic_polarisability_Å3_per_formula_unit": 46.2, "static_permittivity_tensor": [[8.12, -0.23, -0.74], [-0.23, 24.1, -1.0], [-0.74, -1.0, 13.0]], "electronic_permittivity_tensor": [[4.33, -0.04, -0.18], [-0.04, 4.57, -0.03], [-0.18, -0.03, 4.86]], "born_charges_e": [{"site": "V1", "mean": 4.37, "tensor": [[4.58, -0.01, -0.58], [0.12, 4.3, -0.12], [-0.81, -0.26, 4.23]]}, {"site": "V2", "mean": 4.18, "tensor": [[4.43, 0, 0.02], [-0.01, 4.18, 0.03], [0.15, 0.21, 3.93]]}, {"site": "V3", "mean": 4.46, "tensor": [[4.45, -0.01, 0.02], [-0.04, 4.6, -0.4], [-0.02, 0.07, 4.32]]}, {"site": "V4", "mean": 6.15, "tensor": [[4.49, -0.07, 0.12], [-0.38, 7.42, -0.15], [0.56, -0.01, 6.55]]}, {"site": "V5", "mean": 4.37, "tensor": [[4.47, -0.05, -0.03], [-0.06, 4.63, -0.37], [-0.19, -0.15, 3.99]]}, {"site": "W1", "mean": 6.93, "tensor": [[6.99, -0.23, -0.08], [0.02, 8.31, -0.3], [-0.19, -0.51, 5.49]]}, {"site": "W2", "mean": 6.59, "tensor": [[7.01, -0.04, -0.31], [-0.1, 6.36, 0.58], [-0.43, -0.35, 6.38]]}, {"site": "W3", "mean": 7.05, "tensor": [[7.09, -0.05, -0.26], [-0.06, 6.68, -0.03], [-0.52, -0.15, 7.39]]}, {"site": "O1", "mean": -2.25, "tensor": [[-4.93, 0.03, 0.11], [-0.03, -1.1, 0.03], [0.28, 0.05, -0.71]]}, {"site": "O2", "mean": -2.25, "tensor": [[-4.97, 0.01, 0.19], [0.07, -0.89, -0.08], [0.49, 0.03, -0.89]]}, {"site": "O3", "mean": -1.61, "tensor": [[-3.43, -0.03, 0.35], [-0.12, -0.73, 0.04], [0.92, 0.07, -0.69]]}, {"site": "O4", "mean": -1.54, "tensor": [[-3.17, 0.07, -0.14], [0.32, -0.76, 0.02], [-0.38, -0.02, -0.68]]}, {"site": "O5", "mean": -1.78, "tensor": [[-3.43, 0.01, 0.12], [0.03, -0.91, 0.05], [0.62, -0.01, -1.0]]}, {"site": "O6", "mean": -1.71, "tensor": [[-3.36, 0, 0.05], [0.06, -0.86, 0], [0.01, -0.05, -0.93]]}, {"site": "O7", "mean": -1.78, "tensor": [[-3.43, -0.01, 0.06], [0.12, -0.91, 0.04], [0.51, -0.01, -0.99]]}, {"site": "O8", "mean": -2.27, "tensor": [[-4.97, 0.02, 0.12], [0.04, -0.88, -0.01], [0.33, 0.01, -0.95]]}, {"site": "O9", "mean": -2.76, "tensor": [[-0.94, 0.05, -0.03], [0.15, -5.97, 0.06], [-0.2, 0.27, -1.36]]}, {"site": "O10", "mean": -2.5, "tensor": [[-0.91, -0.04, -0.31], [-0.04, -3.58, 0.13], [-0.74, 0.55, -3.02]]}, {"site": "O11", "mean": -2.99, "tensor": [[-1.04, 0.14, -0.23], [0.03, -5.8, 0.27], [-0.42, 0.23, -2.12]]}, {"site": "O12", "mean": -1.93, "tensor": [[-0.95, -0.01, 0.41], [0.05, -0.55, -0.17], [0.56, 0.04, -4.28]]}, {"site": "O13", "mean": -2.52, "tensor": [[-1.01, 0.07, -0.19], [-0.03, -3.88, -0.33], [-0.45, -0.67, -2.68]]}, {"site": "O14", "mean": -1.6, "tensor": [[-0.92, 0.05, 0.19], [-0.06, -0.99, 0.31], [0.41, -0.09, -2.88]]}, {"site": "O15", "mean": -2.85, "tensor": [[-1.03, 0.29, -0.13], [0.11, -4.86, 0.92], [-0.52, 0.2, -2.67]]}, {"site": "O16", "mean": -2.57, "tensor": [[-1.08, -0.25, -0.04], [-0.1, -4.08, -0.92], [-0.33, 0.15, -2.55]]}, {"site": "O17", "mean": -2.52, "tensor": [[-1.07, -0.16, -0.16], [-0.12, -4.04, -0.57], [-0.38, -0.12, -2.43]]}, {"site": "O18", "mean": -2.59, "tensor": [[-1.02, -0.03, 0.49], [-0.08, -0.73, 0.49], [0.98, 0.09, -6.01]]}, {"site": "O19", "mean": -1.41, "tensor": [[-0.81, 0.02, 0.44], [-0.02, -0.58, 0], [0.37, 0.07, -2.84]]}, {"site": "O20", "mean": -2.67, "tensor": [[-1.04, 0.22, -0.2], [0.15, -4.39, 0.5], [-0.6, 0.36, -2.58]]}], "infrared_active_frequencies_cm-1": [45, 70, 89, 103, 114, 119, 123, 140, 151, 157, 162, 171, 185, 186, 201, 204, 220, 223, 227, 231, 234, 240, 246, 248, 252, 259, 265, 267, 280, 283, 296, 302, 313, 321, 323, 326, 330, 333, 335, 339, 345, 346, 349, 352, 362, 368, 373, 383, 394, 398, 407, 413, 415, 436, 438, 444, 480, 496, 500, 520, 531, 596, 625, 642, 676, 721, 745, 799, 804, 805, 814, 823, 833, 906, 912, 916, 922, 928, 930, 967, 969], "permittivity_that_each_adds": [0.83, 0.01, 0.02, 0.05, 0.8, 0.07, 0.88, 0.0, 0.12, 0.01, 0.07, 0.0, 0.0, 0.02, 0.18, 0.02, 0.05, 0.14, 0.2, 0.0, 0.02, 0.05, 0.05, 0.25, 0.07, 0.04, 0.65, 0.23, 0.05, 0.06, 0.12, 0.11, 0.13, 0.04, 0.29, 0.18, 0.01, 0.17, 0.03, 0.11, 0.04, 0.02, 0.03, 0.08, 0.12, 0.03, 0.01, 0.24, 0.12, 0.18, 0.06, 0.05, 0.06, 0.06, 0.08, 0.03, 0.4, 0.5, 0.38, 0.16, 0.09, 0.64, 0.1, 0.04, 0.03, 0.0, 0.03, 0.02, 0.28, 0.01, 0.05, 0.05, 0.02, 0.04, 0.12, 0.03, 0.05, 0.04, 0.03, 0.01, 0.04], "other_optical_frequencies_cm-1": [], "highest_polar_longitudinal_frequency_cm-1": 1062}, "ground_state": {"method": "r²SCAN+U", "program": "dft", "energy_above_hull_meV_per_atom": 26, "magnetic_order": "ferromagnetic", "kind_of_order_is_decided_in_this_method": false}, "notes_on_the_results": {"notes": ["Of the 10.5 that the ions add to the mean permittivity, 0.88 comes from the vibration at 123 cm⁻¹ (kinetic energy 43% V, 30% O and 27% W). The lowest vibration that adds 0.1 or more is at 45 cm⁻¹ (57% W, 23% O and 20% V), and adds 0.83. The polar vibrations' mean frequency, weighted by what each adds and taken over inverse squares, is 131 cm⁻¹.", "The lowest optical vibration's kinetic energy is 57% W, 23% O and 20% V, and the highest one's 78% O and 22% V.", "Where the gap without exact exchange is narrow or closed, as it is here, HSE06's electronic permittivity can be far off.", "For comparison, the crystal was relaxed again and calculated wholly in PBEsol, with a U of 2.4 eV on V and 6.2 eV on W. Its volume there is 0.8% smaller. Its gap on the k-mesh is then 0.70 eV. That gives a mean electronic permittivity of 5.91 and a static one of 17.9, with the lowest vibration at 43 cm⁻¹. That relaxation, and any run in PBEsol with phonons or Berry phases, count in this record's times, but not in its values.", "The remaining notes are on the crystal's structure and ground state.", "The magnetic order is undecided, since the lowest states are too close to rank with confidence.", "The gap depends on the order: in r²SCAN+U and on the same k-points, another state, with opposed spins and no net moment, has a gap that is 0.13 eV wider."]}, "run_times": {"this_property": ["r²SCAN+U finite-difference Γ-point phonons with their ground state (28 atoms, 140 k-points, spin-polarised): 84 min on 16 vCPUs (AMD EPYC).", "r²SCAN+U single point with Berry-phase polarisation, 169 runs (28 atoms, 150 k-points, spin-polarised): 57 s to 4.8 min each on 16 vCPUs, summing to 5.4 h.", "HSE06 single point (28 atoms, 30 k-points, spin-polarised): 15 min on 16 vCPUs (AMD EPYC).", "HSE06 DFPT permittivity and Born charges with their ground state (28 atoms, 30 k-points, further k-points of its own for the field's response, spin-polarised): 13 min on 32 vCPUs (AMD EPYC).", "PBEsol+U single point, 4 runs (28 atoms, spin-polarised): from 12 s (30 k-points) to 78 s (140 k-points) on 16 vCPUs, summing to 2.6 min.", "PBEsol+U search for the lowest filling of the orbitals (28 atoms, 8 k-points, spin-polarised, light settings): 34 s on 4 vCPUs (Intel Xeon).", "PBEsol+U relaxation (28 atoms, 60 k-points, spin-polarised, 9 steps): 3.9 min on 16 vCPUs (Intel Xeon).", "PBEsol+U single point with band energies, 3 runs (28 atoms, 140 k-points, spin-polarised): from 44 s (bands at 15 k-points) to 2.1 min (bands at 201 k-points) on 16 vCPUs (AMD EPYC), summing to 3.7 min.", "PBEsol+U DFPT Γ-point phonons, permittivity and Born charges with their ground state (28 atoms, 80 k-points, further k-points of its own for the field's response, spin-polarised): 34 min on 16 vCPUs (Intel Xeon).", "Together these used 131 vCPU-hours."]}}